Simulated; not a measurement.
{"material": "amorphous SiO₂/largely crystalline HfO₂ with an oxide layer of 50% Li and 50% Ti", "family": "dipole layers between amorphous silica and largely crystalline hafnia", "design": {"dopant": "Li", "codopant": "Ti", "share": 50}, "added_cations_1e14_per_cm2": {"Li": 3.63, "Ti": 3.63}, "method": "Learned potentials made this structure. NEP89 quenched the two films, and PET-MAD relaxed them, and then, with every mass set to 25 u, melted the middle of the stack at 5000 K, held it at 3200 K for 4.5 ps, cooled it to 1400 K in 9 ps and then to 100 K, and relaxed it. r²SCAN at 500 eV (PAW, Γ point, dipole correction) then relaxed it for up to 12 steps, towards 0.12 eV/Å. Atoms tagged 0 stayed where the potentials put them, and those tagged 2 moved as one body. The undoped stacks' and crystalline oxides' values were calculated beforehand in the DFT code, with the same PAW files. A threshold shift is the vacuum step of a blank, which is the same stack with a layer of HfO₂, less this stack's.", "check_against_measurements": "This method missed its check: for six elements, differences between mean shifts were 0.32 V off, where 0.25 was allowed and predicting no change gives 0.44. That supports a large change's direction, and not its size. The other quantities are unchecked. No measured shift was compared for Li. Measured with Ti alone, in other stacks: about +0.25 V for 1 nm of its oxide (Maeng et al., Applied Physics Letters 96, 082905, 2010).", "limits": "There is no silicon channel, gate metal or fixed charge, and the layer was put at the interface by hand. The potentials have no explicit long-range electrostatics. PET-MAD's energies favour large dipoles more than r²SCAN's do, so it probably exaggerates differences between layers. The slab's free faces can set its gap. The melt's height is fixed by an assumed volume for each oxide, which the added thickness mostly repeats.", "note": "This is one small glass. Its step scatters from glass to glass by 0.6 to 1.2 V, depending on the layer, so only the mean of many is a prediction. A state's shares are as the DFT code divides it among the atoms, and another division would give other shares.", "zero_of_the_shifts": "The blank only adds HfO₂ to HfO₂, which should shift nothing, yet its vacuum step lies 0.26 ± 0.05 V from that of the stack with no layer, for an unknown cause. So the zero of these shifts is unsure by about that much, and those from the blank were mostly more negative than the measured ones.", "threshold_shift_of_all_cells_V": {"mean": -0.652, "standard_error": 0.075, "cells": 128, "mean_from_the_stack_with_no_layer": -0.387}, "r2SCAN": {"vacuum_step_hafnia_less_silica_eV": -0.526, "slab_gap_eV": 2.761, "highest_filled_state_shares": {"O": 0.93, "Si": 0.05, "Hf": 0.0, "Li": 0.01, "Ti": 0.0}, "lowest_empty_state_shares": {"O": 0.19, "Si": 0.0, "Hf": 0.04, "Li": 0.0, "Ti": 0.77}, "threshold_shift_V": -1.251, "largest_force_left_eV_per_angstrom": 0.115, "dopants": {"Li": {"effective_coordination_number": 2.67, "oxygen_bond_angstrom": 1.944, "share_of_its_oxygens_on_Si": 1.0, "share_of_its_oxygens_on_Hf": 0.11}, "Ti": {"effective_coordination_number": 3.94, "oxygen_bond_angstrom": 1.838, "share_of_its_oxygens_on_Si": 0.19, "share_of_its_oxygens_on_Hf": 0.75}}, "Si_O_Si_bridges": 42, "oxygens_on_one_Si": 12, "O_O_bonds": 0}, "structure_from_the_learned_potentials": {"cell_angstrom": [10.5, 10.5, 29.0], "elements": "O O Si O Si Si Si O O O O Si O O O O O O O Si O Si O Si O Si Si O O Si O Si O O O O O Si O O Si O Si Si O O Si O O O O Si Si O O O Si O Si O O O O O O O O Si O Si Si O O O O O Hf O O Hf Hf Hf O O Hf O O O O O Hf O O Hf Hf Hf Hf O O O O O Hf O Hf O O O Hf O O O O O O O Hf Hf Hf Hf Hf O Hf Hf O O O O O O Hf O O Hf O O O Hf O O Hf O O O O O Li Ti Ti Ti O O O Li O O O O Li Li O Ti", "tags": "101011100100100101101010100100100100001110111010000001001110011101100010112121111111211222211212121111211221211222221111112121111111211112211111111111111111111111", "positions_angstrom": [[2.56, 2.902, 17.258], [4.858, 1.587, 7.857], [5.023, 6.842, 9.769], [4.294, 5.002, 6.935], [1.154, 1.776, 13.222], [3.744, 0.924, 11.813], [0.351, 9.529, 13.489], [9.667, 4.363, 6.339], [8.791, 8.791, 8.483], [2.556, 1.798, 12.429], [9.619, 6.216, 8.003], [8.195, 3.984, 6.96], [4.19, 5.657, 10.535], [8.882, 0.385, 5.388], [7.023, 5.058, 6.604], [7.67, 4.984, 10.863], [2.601, 3.229, 6.124], [1.872, 8.989, 13.714], [6.854, 10.361, 11.284], [2.325, 1.642, 6.224], [10.145, 9.763, 14.916], [7.65, 1.052, 6.234], [3.73, 1.221, 10.178], [9.894, 7.629, 8.739], [4.371, 8.156, 13.884], [5.708, 5.776, 7.192], [1.197, 8.036, 6.463], [10.358, 5.771, 12.326], [0.794, 8.129, 8.061], [0.125, 5.529, 6.909], [8.033, 6.999, 12.567], [8.999, 10.402, 8.488], [2.305, 1.253, 7.827], [8.374, 1.145, 12.693], [0.942, 1.291, 5.482], [7.701, 0.554, 7.786], [5.988, 5.991, 8.78], [3.509, 1.893, 8.734], [5.65, 7.94, 10.67], [6.293, 4.97, 13.379], [3.189, 5.515, 11.838], [0.524, 9.231, 5.611], [7.53, 5.915, 13.742], [3.173, 8.5, 12.897], [0.478, 3.254, 12.917], [8.339, 3.732, 8.557], [0.388, 4.372, 11.724], [3.242, 3.494, 8.744], [4.696, 9.592, 7.3], [5.389, 7.23, 6.53], [7.774, 2.646, 6.181], [4.857, 0.524, 6.599], [4.173, 8.086, 7.208], [5.659, 1.58, 17.451], [3.883, 7.493, 8.702], [3.593, 0.827, 5.615], [8.378, 3.783, 10.175], [2.803, 7.083, 12.135], [9.55, 7.096, 11.915], [1.544, 5.079, 7.569], [6.196, 0.616, 5.7], [10.011, 3.759, 10.525], [3.585, 9.781, 11.902], [9.88, 7.312, 10.317], [0.556, 6.672, 5.842], [9.188, 0.358, 10.023], [1.848, 4.856, 11.104], [10.387, 0.167, 5.968], [2.803, 8.039, 6.347], [2.924, 4.26, 7.339], [8.075, 0.907, 11.105], [10.269, 0.291, 7.578], [5.134, 2.852, 20.295], [8.502, 1.122, 20.869], [6.155, 4.58, 21.788], [8.798, 5.023, 14.2], [1.88, 6.327, 22.765], [5.076, 6.348, 20.344], [0.458, 4.482, 19.282], [1.506, 6.395, 19.11], [5.562, 8.403, 15.434], [3.706, 1.217, 16.754], [1.225, 1.62, 14.816], [8.587, 7.897, 20.727], [9.566, 1.078, 22.543], [2.991, 8.173, 19.057], [6.999, 8.416, 17.139], [6.154, 1.08, 21.795], [8.352, 2.828, 22.89], [3.21, 8.078, 22.726], [7.043, 6.333, 21.17], [6.013, 4.243, 16.28], [9.778, 6.628, 18.375], [1.881, 9.824, 22.768], [4.049, 8.056, 20.79], [7.044, 2.829, 21.17], [1.636, 2.763, 19.024], [8.35, 6.322, 22.885], [7.943, 2.821, 19.086], [2.787, 9.878, 20.934], [8.518, 4.378, 16.824], [0.589, 8.261, 19.733], [9.567, 4.579, 22.53], [1.902, 6.395, 17.245], [7.25, 2.552, 16.503], [3.206, 1.076, 22.716], [0.129, 2.82, 21.827], [3.22, 1.029, 18.975], [7.044, 9.83, 21.173], [8.538, 4.637, 20.82], [2.625, 6.388, 20.922], [8.349, 9.824, 22.896], [0.128, 6.326, 21.829], [0.128, 9.824, 21.838], [6.153, 8.08, 21.797], [0.841, 4.573, 23.603], [4.101, 4.597, 20.794], [4.136, 1.118, 20.848], [6.389, 10.131, 17.915], [8.982, 4.649, 18.807], [4.896, 3.771, 14.453], [10.409, 2.242, 17.787], [9.566, 8.078, 22.539], [6.61, 6.078, 16.978], [3.208, 4.58, 22.715], [1.91, 0.106, 16.978], [8.056, 0.743, 17.236], [2.659, 2.792, 20.889], [4.762, 9.849, 16.612], [10.103, 8.445, 12.574], [0.06, 0.736, 16.156], [5.337, 9.893, 19.902], [0.84, 1.078, 23.612], [9.243, 1.057, 18.962], [7.647, 2.365, 10.549], [5.098, 1.444, 12.502], [9.17, 2.246, 15.442], [1.879, 2.825, 22.763], [0.839, 8.073, 23.61], [7.942, 9.783, 19.322], [1.776, 9.891, 18.926], [4.949, 6.898, 16.678], [7.287, 5.873, 18.944], [2.964, 4.688, 19.034], [4.01, 2.102, 15.08], [10.192, 9.835, 18.016], [5.466, 9.719, 10.264], [9.716, 3.981, 15.34], [2.45, 4.763, 16.668], [9.441, 8.294, 18.985], [7.088, 6.822, 15.049], [0.7, 0.996, 19.772], [3.806, 4.471, 12.836], [2.153, 5.97, 9.479], [6.583, 9.777, 14.216], [0.833, 4.466, 15.785], [0.436, 0.431, 12.649], [6.59, 2.234, 14.651], [6.051, 4.646, 11.556], [6.776, 8.526, 12.036], [3.602, 4.934, 15.401], [6.674, 0.822, 13.367]]}, "structure_after_r2SCAN": {"cell_angstrom": [10.5, 10.5, 29.0], "elements": "O O Si O Si Si Si O O O O Si O O O O O O O Si O Si O Si O Si Si O O Si O Si O O O O O Si O O Si O Si Si O O Si O O O O Si Si O O O Si O Si O O O O O O O O Si O Si Si O O O O O Hf O O Hf Hf Hf O O Hf O O O O O Hf O O Hf Hf Hf Hf O O O O O Hf O Hf O O O Hf O O O O O O O Hf Hf Hf Hf Hf O Hf Hf O O O O O O Hf O O Hf O O O Hf O O Hf O O O O O Li Ti Ti Ti O O O Li O O O O Li Li O Ti", "tags": "101011100100100101101010100100100100001110111010000001001110011101100010112121111111211222211212121111211221211222221111112121111111211112211111111111111111111111", "positions_angstrom": [[2.722, 3.371, 17.28], [4.858, 1.587, 7.857], [5.086, 6.921, 9.758], [4.294, 5.002, 6.935], [1.208, 2.034, 13.177], [3.798, 1.109, 11.833], [0.347, 9.805, 13.489], [9.667, 4.363, 6.339], [8.791, 8.791, 8.483], [2.605, 2.018, 12.375], [9.619, 6.216, 8.003], [8.195, 3.984, 6.96], [4.269, 5.79, 10.608], [8.882, 0.385, 5.388], [7.023, 5.058, 6.604], [7.662, 5.144, 10.8], [2.601, 3.229, 6.124], [1.842, 9.2, 13.712], [6.809, 10.542, 11.242], [2.325, 1.642, 6.224], [10.201, 10.115, 14.933], [7.65, 1.052, 6.234], [3.77, 1.25, 10.178], [9.894, 7.629, 8.739], [4.329, 8.399, 14.03], [5.708, 5.776, 7.192], [1.197, 8.036, 6.463], [10.402, 6.005, 12.372], [0.794, 8.129, 8.061], [0.125, 5.529, 6.909], [8.057, 7.233, 12.538], [8.999, 10.402, 8.488], [2.305, 1.253, 7.827], [8.415, 1.18, 12.705], [0.942, 1.291, 5.482], [7.701, 0.554, 7.786], [5.988, 5.991, 8.78], [3.509, 1.893, 8.734], [5.712, 8.094, 10.565], [6.332, 5.272, 13.361], [3.221, 5.738, 11.876], [0.524, 9.231, 5.611], [7.545, 6.23, 13.771], [3.184, 8.715, 12.976], [0.535, 3.493, 12.84], [8.339, 3.732, 8.557], [0.425, 4.634, 11.689], [3.242, 3.494, 8.744], [4.696, 9.592, 7.3], [5.389, 7.23, 6.53], [7.774, 2.646, 6.181], [4.857, 0.524, 6.599], [4.173, 8.086, 7.208], [5.82, 1.976, 17.445], [3.883, 7.493, 8.702], [3.593, 0.827, 5.615], [8.416, 3.94, 10.167], [2.888, 7.314, 12.163], [9.593, 7.326, 11.935], [1.544, 5.079, 7.569], [6.196, 0.616, 5.7], [10.054, 4.048, 10.474], [3.656, 9.972, 11.988], [9.928, 7.43, 10.331], [0.556, 6.672, 5.842], [9.173, 0.401, 10.014], [1.887, 5.127, 11.088], [10.387, 0.167, 5.968], [2.803, 8.039, 6.347], [2.924, 4.26, 7.339], [8.092, 1.004, 11.105], [10.269, 0.291, 7.578], [5.284, 3.331, 20.308], [8.644, 1.579, 20.887], [6.304, 5.06, 21.803], [8.816, 5.365, 14.262], [2.029, 6.806, 22.78], [5.229, 6.825, 20.358], [0.602, 4.928, 19.305], [1.67, 6.838, 19.123], [5.54, 8.757, 15.534], [3.832, 1.637, 16.806], [1.301, 1.919, 14.772], [8.729, 8.368, 20.746], [9.714, 1.558, 22.557], [3.127, 8.641, 19.069], [7.088, 8.829, 17.11], [6.302, 1.56, 21.81], [8.5, 3.307, 22.904], [3.359, 8.558, 22.741], [7.192, 6.812, 21.184], [6.157, 4.627, 16.276], [9.969, 7.076, 18.426], [2.029, 10.304, 22.783], [4.195, 8.532, 20.805], [7.193, 3.309, 21.185], [1.779, 3.225, 19.033], [8.498, 6.802, 22.9], [8.104, 3.275, 19.124], [2.934, 10.357, 20.949], [8.664, 4.792, 16.871], [0.744, 8.721, 19.796], [9.716, 5.058, 22.545], [2.021, 6.836, 17.248], [7.379, 2.946, 16.466], [3.355, 1.556, 22.731], [0.278, 3.3, 21.841], [3.352, 1.498, 18.994], [7.193, 10.31, 21.188], [8.686, 5.11, 20.838], [2.784, 6.861, 20.944], [8.498, 10.304, 22.91], [0.277, 6.805, 21.844], [0.276, 10.304, 21.853], [6.302, 8.56, 21.812], [0.989, 5.053, 23.617], [4.249, 5.079, 20.82], [4.285, 1.601, 20.869], [6.551, 10.546, 17.914], [9.132, 5.112, 18.835], [4.966, 4.132, 14.496], [10.566, 2.685, 17.774], [9.714, 8.558, 22.553], [6.721, 6.469, 17.009], [3.357, 5.06, 22.729], [2.026, 0.556, 17.008], [8.233, 1.167, 17.226], [2.811, 3.266, 20.903], [4.839, 10.256, 16.686], [10.086, 8.714, 12.572], [0.152, 1.109, 16.159], [5.487, 10.366, 19.911], [0.989, 1.558, 23.626], [9.39, 1.525, 18.98], [7.771, 2.516, 10.641], [5.141, 1.692, 12.487], [9.297, 2.669, 15.435], [2.028, 3.305, 22.778], [0.988, 8.552, 23.625], [8.083, 10.246, 19.333], [1.916, 10.35, 18.96], [5.043, 7.258, 16.828], [7.452, 6.343, 18.963], [3.1, 5.165, 19.053], [4.093, 2.462, 15.096], [10.339, 10.271, 18.051], [5.371, 9.88, 10.296], [9.833, 4.405, 15.399], [2.574, 5.213, 16.652], [9.617, 8.742, 19.034], [7.072, 7.17, 15.036], [0.825, 1.464, 19.799], [3.789, 4.692, 12.902], [2.319, 6.148, 9.438], [6.535, 10.089, 14.27], [0.993, 4.886, 15.706], [0.479, 0.686, 12.627], [6.684, 2.557, 14.642], [6.092, 4.798, 11.572], [6.816, 8.732, 11.953], [3.756, 5.396, 15.412], [6.701, 1.102, 13.398]]}, "run_times": ["melt and quench of 2 cells with the learned potential PET-MAD, 64 runs (162 atoms): 2,114 to 5,623 s each on 4 vCPUs (AMD EPYC, Intel Xeon).", "r²SCAN relaxation, 128 runs (162 atoms): 72 to 1,006 s each on 16 vCPUs (AMD EPYC, Intel Xeon).", "HSE06 single point, 4 runs (162 atoms): 407 to 1,090 s each on 16 vCPUs (AMD EPYC, Intel Xeon)."]}